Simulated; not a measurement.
{"formula": "Y8NiAu2", "space_group": "C2/m", "property": "relaxed structure and formation energy", "method": {"name": "r²SCAN", "program": "our DFT code", "known_error": "On magnetic metals in our tests, it missed measured formation enthalpies by 0.08 eV per atom and volumes by 2% on average. Its competing phases and elements may have used any of our builds. Put on one zero, their energies agreed within 0.13 meV per atom in nine of ten, but about one magnetic run in fifty ended in another state."}, "notes": ["A learned potential took the relaxation's first steps, and DFT finished it. No distortion of lower symmetry was looked for, except any that an order of spins or orbitals brings, so the crystal may be unstable against one.", "The values with spin–orbit coupling rest on a further run, with no atom moved and the spins started along c. All the others leave it out. In our tests on six compounds, our DFT code and VASP differed by 0.01 eV per atom on average in the coupling's effect on the formation energy.", "The hull is built from a list of measured and predicted phases of these elements, in the same method. Most of those were relaxed by a learned potential and then loosely by DFT, which in a few left the potential's cell as it was.", "In our tests the cohesive energies of 22 transition metals missed by 0.4 eV per atom on average, and a compound carries its elements' errors in proportion.", "The states at the Fermi level are averaged over about 0.1 eV.", "A label such as Y1 counts that element's sites, in the structure's order.", "The formation energy is relative to hcp Y (ferromagnetic in r²SCAN, unlike the real metal; the moments lower that metal by about 40 meV per Y atom), ferromagnetic fcc Ni and fcc Au.", "Our list of phases has no other structure of this formula, so none was compared.", "r²SCAN can give a metal moments that are too large, or that the real one lacks, and can choose the wrong order."], "structure": {"cell": {"a": 17.559, "b": 5.119, "c": 6.799, "beta": 105.88}, "sites": [["Y", "4i", 0.089, 0, 0.438], ["Y", "4i", 0.1615, 0, 0.9683], ["Y", "4i", 0.297, 0, 0.6833], ["Y", "4i", 0.4689, 0, 0.2096], ["Ni", "2a", 0, 0, 0], ["Au", "4i", 0.3126, 0, 0.2757]], "relaxed_in": "r²SCAN", "before_relaxation": {"source": "a guess, made by putting other elements into a known structure and scaling its cell", "space_group": "C2/m", "cell": {"a": 17.402, "b": 5.189, "c": 6.871, "beta": 108.49}, "sites": [["Y", "4i", 0.0931, 0, 0.4439], ["Y", "4i", 0.1662, 0, 0.9717], ["Y", "4i", 0.3024, 0, 0.6893], ["Y", "4i", 0.4705, 0, 0.2115], ["Ni", "2a", 0, 0, 0], ["Au", "4i", 0.3175, 0, 0.2898]]}}, "values": {"formation_energy_eV_per_atom": -0.399, "energy_above_hull_meV_per_atom": 62, "cohesive_energy_eV_per_atom": 4.44, "band_gap_eV": 0.0, "states_at_fermi_level_per_eV_per_atom": 0.76, "unenhanced_sommerfeld_coefficient_mJ_per_K2_per_mol_of_atoms": 1.78, "density_g_per_cm3": 6.58, "volume_Å3_per_atom": 26.72, "magnetic_order": "antiferromagnetic", "kind_of_order_is_decided_in_this_method": true, "net_moment_μB_per_formula_unit": 0.0, "formation_energy_with_spin_orbit_eV_per_atom": -0.418, "band_gap_with_spin_orbit_eV": 0.0, "states_at_fermi_level_with_spin_orbit_per_eV_per_atom": 0.75, "dimensions_of_bonding": 3, "is_polar": false, "nearest_neighbours_Å": {"Y–Au": 2.86, "Y–Ni": 2.9}, "neighbours": {"Y1": "1 Ni at 2.96 Å, 2 Au at 3.39 Å and 10 Y at 3.41 to 3.83 Å", "Y2": "3 Au (1 at 2.89 and 2 at 3.15 Å), 1 Ni at 2.90 Å and 7 Y at 3.43 to 3.75 Å", "Y3": "3 Au (1 at 2.86 and 2 at 3.26 Å) and 8 Y at 3.43 to 3.64 Å", "Y4": "1 Au at 2.90 Å, 2 Ni at 3.05 Å and 8 Y at 3.32 to 3.83 Å", "Ni": "8 Y (2 at 2.90, 2 at 2.96 and 4 at 3.05 Å) [cube]", "Au": "9 Y at 2.86 to 3.39 Å"}, "lowest_mixture_of_other_formulas": [{"formula": "Y2Au", "space_group": "Pnma", "share_of_atoms": 0.545, "formation_energy_eV_per_atom": -0.709, "structure_is_from": "the Materials Project"}, {"formula": "Y3Ni", "space_group": "Pnma", "share_of_atoms": 0.364, "formation_energy_eV_per_atom": -0.206, "structure_is_from": "the Materials Project"}, {"formula": "Y", "share_of_atoms": 0.091}], "energy_above_that_mixture_meV_per_atom": 62}, "run_times": {"relaxation_and_ground_state": ["The learned potential PET-OMat, first guess at the structure, which DFT may not use (11 atoms): 10 s on 4 vCPUs (AMD EPYC).", "Our DFT code, r²SCAN single point (11 atoms, 36 k-points, spin-polarised): 22 s on 4 vCPUs (AMD EPYC).", "Our DFT code, r²SCAN single point, 13 runs: from 8 s (11 atoms, 196 k-points, light settings) to 3.5 min (44 atoms, 72 k-points, spin-polarised, light settings) on 16 vCPUs (AMD EPYC), summing to 11 min.", "Our DFT code, r²SCAN relaxation (11 atoms, 144 k-points, spin-polarised, 5 steps): 25 s on 16 vCPUs (AMD EPYC).", "Our DFT code, r²SCAN single point with band energies (22 atoms, 160 k-points, bands at 128 k-points, spin-polarised): 2.2 min on 16 vCPUs (AMD EPYC).", "Our DFT code, r²SCAN single point with density of states (22 atoms, 36 k-points, 288-point k-mesh for the density of states, spin-polarised): 52 s on 16 vCPUs (AMD EPYC).", "Our DFT code, r²SCAN+SOC single point with density of states (22 atoms, 36 k-points, 288-point k-mesh for the density of states): 3.9 min on 16 vCPUs (AMD EPYC).", "Together these used 5.0 vCPU-hours."]}}